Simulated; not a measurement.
{"formula": "Ce4PaS10", "space_group": "I4/m", "property": "plasma frequency and Fermi velocity", "method": {"name": "r²SCAN", "program": "The DFT code and BoltzTraP2 26.3.1", "known_error": "In our tests on 28 metals, its plasma frequencies missed the measured ones by 13% in the median and were mostly too high, most of all in the magnets Fe and FeSn, at 1.7 and 2.6 times the measured."}, "notes": ["BoltzTraP2 interpolated the bands from 518 irreducible k-points. The sums over the Fermi surface are at 300 K, without spin–orbit coupling, averaged over magnetic domains. The plasma frequency is Drude's, unscreened. All electrons are taken to have one mean free path λ, which isn't calculated. Correlations that make electrons heavier are left out.", "In reality an actinide's 5f bands are much changed by spin–orbit coupling and by correlation, which are left out, so these figures are only a rough guide wherever those bands reach the Fermi level.", "These are the figures of the magnetic order that is given, and can change much with that order.", "Where Ce's 4f states lie at the Fermi level, their correlation can make the real velocity and plasma frequency far lower.", "The remaining notes are on the crystal's structure and ground state.", "Few compounds of Pa have been made, so a missing competing phase is likelier than usual.", "r²SCAN leaves the 4f electron of trivalent Ce at the Fermi level, which can make an insulator a metal. A partly filled 4f shell has several states in r²SCAN, and a calculation can end in one that is up to 0.1 eV per atom above the lowest.", "r²SCAN can give a metal moments that are too large, or that the real one lacks, and can choose the wrong order."], "caution": "Some of these results are doubtful; see the notes after them.", "values": {"plasma_frequency_eV": 0.37, "rms_fermi_velocity_1e5_m_per_s": 0.38, "resistivity_times_mean_free_path_1e-16_ohm_m2": 145, "lowest_plasma_frequency_eV": 0.34, "highest_plasma_frequency_eV": 0.43, "resistivity_times_mean_free_path_along_best_axis_1e-16_ohm_m2": 115, "resistivity_times_mean_free_path_along_worst_axis_1e-16_ohm_m2": 168, "spin_polarisation_of_current_percent": 100}, "structure": {"cell": {"a": 10.365, "c": 6.571}, "sites": [["Ce", "8h", 0.1993, 0.4011, 0], ["Pa", "2a", 0, 0, 0], ["S", "4d", 0, 0.5, 0.25], ["S", "16i", 0.0991, 0.195, 0.2443]], "relaxed_in": "r²SCAN", "starting_structure": "a calculated one from the Alexandria database"}, "ground_state": {"method": "r²SCAN", "program": "dft", "energy_above_hull_meV_per_atom": 18, "magnetic_order": "ferromagnetic"}, "notes_on_the_results": {"notes": ["The plasma frequency is 0.34 eV in the ab plane and 0.43 along c, with a root mean square of 0.37.", "The resistivity times λ is 168 × 10⁻¹⁶ Ω m² in the ab plane and 115 along c, with a harmonic mean of 145.", "The mean plasma frequency is 0.37 eV for the majority spin and 0.00 eV for the minority spin, which add in squares. In these sums the two spins have 0.89 and 0.00 states per eV and atom. With one relaxation time, the current's spin polarisation is 100%, in favour of the majority spin.", "A plasma frequency under 0.2 eV may be mostly the k-mesh's noise.", "The remaining notes are on the crystal's structure and ground state.", "In its magnetic order, a distortion shifts atoms by up to 0.02 Å, which is averaged out in the structure that is given.", "The ground state's Fermi level lies less than 0.1 eV above a gap of about 0.8 eV, with 1 electron between them for every 15 atoms."]}, "run_times": {"this_property": ["r²SCAN single point with band energies, 5 runs (15 atoms, 256 k-points, spin-polarised): from 3.6 min (bands at 72 k-points) to 16 min (bands at 518 k-points) on 16 vCPUs, summing to 52 min.", "BoltzTraP2, band interpolation and Boltzmann transport, 3 runs (15 atoms, 17 bands): from 5 s (72 irreducible k-points) to 6 s (518 irreducible k-points) on 4 vCPUs (AMD EPYC), summing to 16 s.", "Together these used 14 vCPU-hours."]}}